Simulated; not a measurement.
{"formula": "La2TeI2", "space_group": "R-3m", "property": "one free layer's structure and bands, and the energy to peel it off the crystal", "method": {"name": "r²SCAN+rVV10", "program": "dft", "known_error": "In our tests its exfoliation energies lay within the wide scatter of measurements for three crystals and 35% under the one measurement for a fourth, and of gapless layers only graphene has been compared, whose work function it put 0.3 eV too low."}, "notes": ["The layer's values leave out spin–orbit coupling.", "The shortest contact between the crystal's layers is I–I.", "The layer was relaxed with about 14 Å of vacuum between its images, keeping its symmetry, and wasn't tested for distortions or unstable vibrations. Its cell is converged to about 0.3% by its stress, with any steps made between relaxations in fixed cells.", "The space group and the ground state are the bulk crystal's, as are the sizes of the errors in the later notes, though their warnings about the method hold for the layer too."], "structure": {"free_layer": {"layer_group_in_its_standard_setting": "p-3m1", "cell": {"a": 4.517, "b": 4.517, "gamma": 120.0}, "columns": ["element", "x", "y", "height_Å"], "atoms": [["La", 0.6667, 0.3333, -1.772], ["La", 0.3333, 0.6667, 1.772], ["Te", 0.0, 0.0, 0.0], ["I", 0.3333, 0.6667, -3.807], ["I", 0.6667, 0.3333, 3.807]], "relaxed_in": "r²SCAN+rVV10"}, "bulk_crystal": {"cell": {"a": 4.517, "c": 32.745}, "sites": [["La", "6c", 0, 0, 0.3876], ["Te", "3a", 0, 0, 0], ["I", "6c", 0, 0, 0.2172]], "relaxed_in": "r²SCAN+rVV10", "starting_structure": "a calculated one from the Materials Project"}}, "values": {"exfoliation_energy_meV_per_Å2": 13.0, "exfoliation_energy_meV_per_atom": 46, "layer_band_gap_eV": 0.0, "layer_states_at_fermi_level_per_eV_per_atom": 0.5, "layer_work_function_eV": 3.79, "layer_magnetic_order": "none", "layer_thickness_between_outermost_nuclei_Å": 7.61, "layer_strain_when_freed_percent": 0.0, "layer_spacing_in_the_crystal_Å": 10.91, "shortest_contact_between_layers_Å": 4.22}, "ground_state": {"method": "r²SCAN+rVV10", "program": "dft", "energy_above_hull_meV_per_atom": 0, "magnetic_order": "none"}, "run_times": {"this_property": ["r²SCAN+rVV10 single point, 7 runs (5 atoms): from 10 s (144 k-points, cell with vacuum) to 44 s (864 k-points) on 4 vCPUs (AMD EPYC), summing to 3.0 min.", "r²SCAN+rVV10 single point (5 atoms, 864 k-points): 22 s on 16 vCPUs (AMD EPYC).", "r²SCAN+rVV10 relaxation in a fixed cell (5 atoms, 144 k-points, cell with vacuum, 4 steps): 8 s on 16 vCPUs (AMD EPYC).", "r²SCAN+rVV10 single point with band energies (5 atoms, 144 k-points, bands at 77 k-points, cell with vacuum): 10 s on 16 vCPUs (AMD EPYC).", "Together these used 22 vCPU-minutes."]}}